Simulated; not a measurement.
{"formula": "LaGaSe2", "space_group": "C2", "property": "band gap under pressure", "method": {"name": "r²SCAN+rVV10, from cells of slightly less and more volume with the shape and atoms relaxed, at 0 K", "program": "dft", "known_error": "In our tests of r²SCAN on nine mostly stiff crystals without moments, the gap's dE/d ln V was on average 1.0 eV from the measured one and its dE/dP 7 meV per GPa, though a soft crystal's error per GPa can be many times that."}, "caution": "The crystal's structure or ground state is in some doubt; see the notes after the results.", "structure": {"cell": {"a": 5.97, "b": 5.967, "c": 11.393, "beta": 104.06}, "sites": [["La", "4c", 0.171, 0, 0.3271], ["Ga", "4c", 0.24, 0.8062, 0.8854], ["Se", "4c", 0.1967, 0.2488, 0.8896], ["Se", "4c", 0.1996, 0.5015, 0.3934]], "relaxed_in": "r²SCAN+rVV10", "starting_structure": "a calculated one from the Alexandria database"}, "values": {"gap_slope_with_pressure_meV_per_GPa": -32.1, "gap_slope_with_log_volume_eV": 2.05, "least_direct_gap_slope_with_log_volume_eV": 1.45, "hydrostatic_bulk_modulus_GPa": 63.9}, "ground_state": {"method": "r²SCAN+rVV10", "program": "dft", "energy_above_hull_meV_per_atom": 51, "band_gap_eV": 0.35, "magnetic_order": "none"}, "notes_on_the_results": {"notes": ["With 1% less and more volume (steps of 0.01 in ln V), and the shape and atoms relaxed, the pressure changes by +0.65 and −0.62 GPa, which is a bulk modulus of 63.9 GPa. Each 1% of volume changes a by 0.38%, b by 0.35% and c by 0.26%, and the angles too.", "The r²SCAN+rVV10 gap changes by −20 meV when squeezed and by +21 meV when stretched, so dE/d ln V is 2.05 eV and dE/dP is −32.1 meV per GPa.", "The least direct gap changes by −15 meV when squeezed and by +14 meV when stretched, so its dE/d ln V is 1.45 eV and its dE/dP is −22.7 meV per GPa.", "The remaining notes are on the crystal's structure and ground state.", "Another structure of this formula, one from Alexandria in space group Pm, lies 23 meV per atom below the crystal.", "In r²SCAN+rVV10, a gap as narrow as this crystal's is often half the real one, or less."]}, "run_times": {"this_property": ["r²SCAN+rVV10 relaxation in a fixed cell, 7 runs (8 atoms, 243 k-points): from 15 s (1 step) to 43 s (4 steps) on 16 vCPUs (Intel Xeon), summing to 3.6 min.", "r²SCAN+rVV10 single point with band energies, 3 runs (8 atoms, 147 k-points, bands at 53 k-points): 7 to 17 s each on 16 vCPUs, summing to 40 s.", "Together these used 69 vCPU-minutes."]}}